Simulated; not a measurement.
{"material": "In(101) on Ti-ended CaTiO₃(010) (orthorhombic perovskite structure)", "family": "metal films on oxides and halides", "design": {"metal": "In(101)", "substrate": "CaTiO3(010):Ti"}, "interface": "In(101) on Ti-ended CaTiO₃(010) (orthorhombic perovskite structure)", "metal_structure": "body-centred tetragonal", "model": "A clean film on a clean face, at 0 K. It is strained to a common cell with at least six of its atoms to a layer, and never to a smaller one or a multiple of that, even where the two lattices match, so it usually meets the face at many different sites. The work of adhesion is the work to part them, or twice the metal's surface energy if that is less. The contact angle follows from it by the Young–Dupré equation.", "method": "r²SCAN+rVV10 with PAW at 450 eV, in the DFT code. The learned potential PET-MAD searched for the face's reconstruction and the film's placing, and DFT relaxed the lowest that it found, with the ceramic's lower half held and the film's outer layers rigid. There is no dipole correction. Each material's crystal and surface energy, and an insulator's band edges, were calculated once beforehand, and aren't among this design's timed runs.", "check_against_measurements": {"summary": "The work of adhesion was compared with published wetting, mostly read at second hand (Harding 1970, Ogino 1973, Li 1992, Gladkikh 2015, and others). Nearly all is of liquid drops, whose works were divided by 0.78, the median ratio of the liquids' measured tensions to the calculated surface energies. On 46 pairs, changes were 0.73 J/m² off, against 0.84 for predicting none, but changes of substrate alone were no better than predicting none, and Fe, Co and Ni on silica came out about 1 J/m² too low. So the least change is supported only for a change of metal. A single contact angle, fitted to all pairs, does better, at 0.60. Pairs that reacted in the laboratory were left out, though some are allowed here, such as Ti on MgO. The angle was not scored, and the height and the barrier are unchecked. Three pairs that were found later, on Y₂O₃ and BaTiO₃, were missed by 0.4 to 0.6 J/m², and leave those figures nearly as they are. Only 16 of the listed crystals were compared, so the rest are unchecked, as are films of Sb, Bi and compounds.", "properties": {"work of adhesion": {"bar": "missed, with an error in a change of 0.73 J/m² where at most 0.45 was allowed, and 73% of signs right where 80% were needed", "least_change_taken_as_resolved": "0.8 J/m²"}}, "failed": {"a work of adhesion's change between two substrates": "an error in a change of 0.68 J/m², against a bar of 0.45 and 0.60 for predicting no change"}}, "warnings": ["This face's ending names its highest atoms, or an ionic crystal's highest cation, which needn't make up its whole outer plane.", "A barrier below about 1 eV may be no barrier at all, since r²SCAN's Fermi level stops near its own conduction edge, which lies up to 0.8 eV below HSE06's.", "There is no Hubbard U, and no spin unless the metal is a magnet, so electrons that pass to the oxide's cations are poorly described."], "work_of_adhesion_J_per_m2": 0.64, "work_to_part_J_per_m2": 0.64, "work_to_part_before_sides_relax_J_per_m2": 0.85, "work_to_part_by_PET_MAD_J_per_m2": 0.32, "given_back_as_sides_relax_J_per_m2": {"film": 0.06, "ceramic": 0.16}, "contact_angle_degrees": 76, "metal_surface_energy_J_per_m2": 0.52, "ceramic_surface_energy_mean_of_both_faces_J_per_m2": 1.47, "first_layer_above_highest_ceramic_atom_angstrom": 2.45, "first_layer_to_nearest_ceramic_atom": {"In–Ca": {"least_angstrom": 4.45, "mean_angstrom": 4.91, "film_atoms": 6, "film_atoms_near_the_least": 2, "near_means_within_angstrom": 0.35}, "In–O": {"least_angstrom": 2.33, "mean_angstrom": 2.85, "film_atoms": 6, "film_atoms_near_the_least": 3, "near_means_within_angstrom": 0.35}, "In–Ti": {"least_angstrom": 3.19, "mean_angstrom": 3.38, "film_atoms": 6, "film_atoms_near_the_least": 5, "near_means_within_angstrom": 0.35}}, "in_the_top_angstrom_of_a_cell_of_the_bare_face": "4 O and 2 Ti", "area_angstrom2": 58.2, "film_principal_strains": [0.0683, -0.0448], "angle_as_laid_between_film_shortest_in_plane_bond_and_face_shortest_repeat_degrees": 56.7, "k_mesh": [5, 3, 1], "electron_barrier_with_HSE06_edges_eV": 0.31, "ceramic_HSE06_gap_on_its_mesh_eV": 3.94, "barrier_range_over_the_middle_atoms_eV": 0.25, "barrier_definition": "The bulk's HSE06 conduction edge, lined up on the electrostatic potential at the slab's middle atoms, less the slab's r²SCAN+rVV10 Fermi level. The range is the span of those atoms' line-ups. That span is between single sites of a thin, relaxed slab, and isn't the mean's error. In 173 test designs the innermost atoms alone moved the mean by at most about 0.25 eV.", "bulk_HSE06_and_r2SCAN_edges_seconds_on_16_CPUs": 83, "crystals": ["CaTiO₃ is indexed in Pnma, with a = 5.435 Å, b = 7.608 Å, c = 5.350 Å, as DFT relaxed it. It started from the Crystallography Open Database's entry 1567488, which PET-MAD relaxed first."], "structure_relaxed_by_PET_MAD": {"cell_angstrom": [[0.0, 5.435, 0.0], [-10.701, 0.0, 0.0], [0.0, 0.0, 35.435]], "elements": ["Ca", "Ca", "Ca", "Ca", "O", "O", "O", "O", "O", "O", "O", "O", "Ti", "Ti", "Ti", "Ti", "O", "O", "O", "O", "Ca", "Ca", "Ca", "Ca", "O", "O", "O", "O", "O", "O", "O", "O", "Ti", "Ti", "Ti", "Ti", "O", "O", "O", "O", "Ca", "Ca", "Ca", "Ca", "O", "O", "O", "O", "O", "O", "O", "O", "Ti", "Ti", "Ti", "Ti", "O", "O", "O", "O", "Ca", "Ca", "Ca", "Ca", "O", "O", "O", "O", "O", "O", "O", "O", "Ti", "Ti", "Ti", "Ti", "O", "O", "O", "O", "In", "In", "In", "In", "In", "In", "In", "In", "In", "In", "In", "In", "In", "In", "In", "In", "In", "In", "In", "In", "In", "In", "In", "In"], "positions_angstrom": [[-2.589, 0.269, 5.69], [-7.94, 0.269, 5.69], [-5.434, 2.986, 5.691], [-0.084, 2.986, 5.691], [-2.329, 2.584, 5.5], [-7.679, 2.584, 5.5], [-0.345, 5.302, 5.5], [-5.696, 5.302, 5.5], [-3.752, 4.331, 7.121], [-9.102, 4.331, 7.121], [-4.272, 1.613, 7.121], [-9.622, 1.613, 7.121], [-2.675, 2.772, 7.351], [-8.026, 2.772, 7.351], [-5.349, 0.054, 7.351], [-10.699, 0.054, 7.351], [-1.594, 1.084, 7.67], [-6.944, 1.084, 7.67], [-1.079, 3.801, 7.67], [-6.43, 3.801, 7.67], [-2.64, 5.206, 9.345], [-7.991, 5.206, 9.345], [-0.034, 2.488, 9.345], [-5.385, 2.488, 9.345], [-3.073, 2.814, 9.313], [-8.423, 2.814, 9.313], [-4.952, 0.097, 9.313], [-10.303, 0.097, 9.313], [-1.118, 3.857, 10.911], [-6.469, 3.857, 10.911], [-1.557, 1.139, 10.911], [-6.907, 1.139, 10.911], [-5.346, 5.419, 11.201], [-10.696, 5.419, 11.201], [-2.68, 2.702, 11.201], [-8.031, 2.702, 11.201], [-4.233, 1.579, 11.523], [-9.584, 1.579, 11.523], [-3.793, 4.296, 11.523], [-9.143, 4.296, 11.523], [-2.738, 0.218, 13.122], [-8.08, 0.225, 13.124], [-5.296, 2.941, 13.125], [-10.639, 2.935, 13.125], [-2.251, 2.603, 13.16], [-7.601, 2.599, 13.166], [-0.426, 5.325, 13.16], [-5.772, 5.324, 13.167], [-3.8, 4.27, 14.753], [-9.158, 4.26, 14.712], [-4.214, 1.546, 14.725], [-9.57, 1.549, 14.764], [-2.66, 2.743, 14.992], [-8.008, 2.763, 15.007], [-5.372, 0.041, 15.007], [-0.021, 0.024, 14.994], [-1.533, 1.141, 15.402], [-6.885, 1.157, 15.413], [-1.139, 3.854, 15.391], [-6.48, 3.876, 15.4], [-2.598, 5.2, 16.993], [-7.911, 5.238, 17.053], [-0.061, 2.494, 16.997], [-5.473, 2.515, 17.042], [-3.151, 2.794, 16.979], [-8.449, 2.867, 16.987], [-4.902, 0.129, 17.0], [-10.244, 0.018, 16.966], [-1.186, 3.931, 18.571], [-6.513, 3.999, 18.6], [-1.505, 1.213, 18.536], [-6.837, 1.275, 18.6], [-5.265, 5.336, 18.791], [-10.639, 5.334, 18.743], [-2.721, 2.611, 18.742], [-8.132, 2.599, 18.794], [-4.209, 1.629, 19.301], [-9.582, 1.562, 19.071], [-3.754, 4.344, 19.2], [-9.193, 4.291, 19.308], [-6.099, 4.513, 22.07], [-7.816, 7.128, 22.06], [-9.477, 4.334, 21.645], [-11.473, 7.074, 21.875], [-13.446, 4.607, 21.429], [-4.448, 7.311, 21.602], [-6.278, 7.888, 24.67], [-8.158, 5.15, 24.638], [-9.916, 7.858, 24.573], [-11.714, 5.093, 24.538], [-13.477, 7.865, 24.467], [-4.456, 5.171, 24.614], [-4.64, 8.818, 27.236], [-6.424, 6.101, 27.236], [-8.208, 8.818, 27.236], [-9.991, 6.101, 27.236], [-11.774, 8.818, 27.236], [-13.558, 6.101, 27.236], [-6.597, 4.201, 29.935], [-8.381, 6.918, 29.935], [-10.164, 4.201, 29.935], [-11.948, 6.918, 29.935], [-13.731, 4.201, 29.935], [-4.814, 6.918, 29.935]]}, "structure_relaxed_by_DFT": {"cell_angstrom": [[0.0, 5.435, 0.0], [-10.701, 0.0, 0.0], [0.0, 0.0, 35.435]], "elements": ["Ca", "Ca", "Ca", "Ca", "O", "O", "O", "O", "O", "O", "O", "O", "Ti", "Ti", "Ti", "Ti", "O", "O", "O", "O", "Ca", "Ca", "Ca", "Ca", "O", "O", "O", "O", "O", "O", "O", "O", "Ti", "Ti", "Ti", "Ti", "O", "O", "O", "O", "Ca", "Ca", "Ca", "Ca", "O", "O", "O", "O", "O", "O", "O", "O", "Ti", "Ti", "Ti", "Ti", "O", "O", "O", "O", "Ca", "Ca", "Ca", "Ca", "O", "O", "O", "O", "O", "O", "O", "O", "Ti", "Ti", "Ti", "Ti", "O", "O", "O", "O", "In", "In", "In", "In", "In", "In", "In", "In", "In", "In", "In", "In", "In", "In", "In", "In", "In", "In", "In", "In", "In", "In", "In", "In"], "positions_angstrom": [[-2.589, 0.269, 5.69], [-7.94, 0.269, 5.69], [-5.434, 2.986, 5.691], [-0.084, 2.986, 5.691], [-2.329, 2.584, 5.5], [-7.679, 2.584, 5.5], [-0.345, 5.302, 5.5], [-5.696, 5.302, 5.5], [-3.752, 4.331, 7.121], [-9.102, 4.331, 7.121], [-4.272, 1.613, 7.121], [-9.622, 1.613, 7.121], [-2.675, 2.772, 7.351], [-8.026, 2.772, 7.351], [-5.349, 0.054, 7.351], [-10.699, 0.054, 7.351], [-1.594, 1.084, 7.67], [-6.944, 1.084, 7.67], [-1.079, 3.801, 7.67], [-6.43, 3.801, 7.67], [-2.64, 5.206, 9.345], [-7.991, 5.206, 9.345], [-0.034, 2.488, 9.345], [-5.385, 2.488, 9.345], [-3.073, 2.814, 9.313], [-8.423, 2.814, 9.313], [-4.952, 0.097, 9.313], [-10.303, 0.097, 9.313], [-1.118, 3.857, 10.911], [-6.469, 3.857, 10.911], [-1.557, 1.139, 10.911], [-6.907, 1.139, 10.911], [-5.346, 5.419, 11.201], [-10.696, 5.419, 11.201], [-2.68, 2.702, 11.201], [-8.031, 2.702, 11.201], [-4.233, 1.579, 11.523], [-9.584, 1.579, 11.523], [-3.793, 4.296, 11.523], [-9.143, 4.296, 11.523], [-2.738, 0.222, 13.125], [-8.083, 0.226, 13.129], [-5.297, 2.943, 13.128], [-10.642, 2.938, 13.127], [-2.255, 2.612, 13.138], [-7.606, 2.61, 13.141], [-0.427, 5.33, 13.136], [-5.773, 5.332, 13.14], [-3.804, 4.28, 14.729], [-9.16, 4.272, 14.708], [-4.224, 1.557, 14.715], [-9.578, 1.561, 14.738], [-2.666, 2.732, 14.99], [-8.015, 2.744, 15.002], [-5.365, 0.024, 14.998], [-0.016, 0.015, 14.988], [-1.547, 1.143, 15.379], [-6.9, 1.147, 15.384], [-1.14, 3.856, 15.373], [-6.478, 3.868, 15.375], [-2.607, 5.203, 16.979], [-7.929, 5.225, 17.028], [-0.06, 2.497, 16.985], [-5.473, 2.502, 17.019], [-3.157, 2.8, 16.959], [-8.447, 2.836, 16.97], [-4.912, 0.108, 16.979], [-10.254, 0.039, 16.946], [-1.206, 3.948, 18.535], [-6.53, 3.979, 18.574], [-1.502, 1.229, 18.51], [-6.83, 1.257, 18.58], [-5.299, 5.342, 18.768], [-10.65, 5.349, 18.725], [-2.724, 2.625, 18.722], [-8.125, 2.606, 18.783], [-4.213, 1.611, 19.233], [-9.578, 1.549, 19.054], [-3.778, 4.334, 19.174], [-9.206, 4.265, 19.216], [-6.256, 4.393, 21.927], [-8.019, 7.068, 21.95], [-9.675, 4.309, 21.576], [-11.589, 7.08, 21.738], [-13.561, 4.545, 21.378], [-4.528, 7.234, 21.529], [-6.276, 7.915, 24.467], [-8.147, 5.198, 24.449], [-9.921, 7.971, 24.415], [-11.711, 5.202, 24.39], [-13.495, 7.995, 24.345], [-4.479, 5.277, 24.42], [-4.555, 8.811, 27.034], [-6.339, 6.093, 27.034], [-8.122, 8.811, 27.034], [-9.906, 6.093, 27.034], [-11.689, 8.811, 27.034], [-13.473, 6.093, 27.034], [-6.512, 4.194, 29.733], [-8.296, 6.911, 29.733], [-10.079, 4.194, 29.733], [-11.862, 6.911, 29.733], [-13.646, 4.194, 29.733], [-4.728, 6.911, 29.733]]}, "run_times": ["search of a film's placings with PET-MAD (104 atoms): 81 s on 16 vCPUs (AMD EPYC).", "r²SCAN+rVV10 relaxation of a slab, 5 runs (24 to 104 atoms): 57 to 946 s each on 16 vCPUs (Intel Xeon).", "r²SCAN+rVV10 levels of a slab (104 atoms): 105 s on 16 vCPUs (Intel Xeon)."]}